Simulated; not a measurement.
{"formula": "VSi2", "space_group": "P6_422", "property": "sound speeds, the Debye temperature, and rough estimates of the thermal conductivity", "method": {"name": "Christoffel's equation for sound, starting from the crystal as relaxed in SCAN", "program": "VASP 6.6.1", "run_in": "SCAN", "by_quantity": ["Debye temperature, longitudinal speed of sound, transverse speed of sound: SCAN, from the elastic constants"], "in_general": "The elastic constants, from strained cells in the ground state's own method, give the speeds and the Debye temperature. Cahill's model gives the conductivity of a glass, and Slack's formula a rough one for the crystal, with no scattering calculated and the anharmonicity guessed from Poisson's ratio. In our test on 51 measured crystals, with r²SCAN's elastic constants, Slack's was typically off by a factor of 2.6, either way. The ground state's own program gives the stresses. Our own scripts fit the elastic constants to them, and apply the published formulas."}, "values": {"longitudinal_sound_speed_of_a_polycrystal_in_km/s": 9.18, "shear_sound_speed_of_a_polycrystal_in_km/s": 5.79, "Debye_mean_of_the_sound_speeds_in_km/s": 6.37, "highest_sound_speed_in_any_direction_in_km/s": 9.84, "lowest_sound_speed_in_any_direction_in_km/s": 5.55, "acoustic_impedance_of_a_polycrystal_in_MRayl": 43.6, "Debye_temperature_from_the_elastic_constants_in_K": 818, "least_lattice_thermal_conductivity_at_300_K_by_Cahill's_model_in_W/(m_K)": 1.5, "lattice_thermal_conductivity_at_300_K_by_Slack's_formula_in_W/(m_K)": null}, "structure": {"cell": {"a": 4.534, "c": 6.311}, "sites": [["V", "3c", 0.5, 0, 0], ["Si", "6i", 0.163, 0.326, 0]], "relaxed_in": "SCAN", "starting_structure": "a measured one from the Crystallography Open Database"}, "notes_on_the_results": {"notes": ["Sound, from the elastic constants by VASP's SCAN: in a polycrystal 9.18 km/s lengthwise and 5.79 in shear, from a bulk modulus of 187 GPa, a shear modulus of 159 GPa and a density of 4.75 g/cm³. Its acoustic impedance is 43.6 MRayl.", "The three waves' speeds in km/s are 9.10, 5.91 and 5.55 along a; 9.84, 5.55 and 5.55 along c. Over all directions they range from 5.55 to 9.84.", "Debye temperature: 818 K, from a mean speed of 6.37 km/s, which is over the single crystal's directions and weights the slowest waves most.", "Cahill's model gives 1.50 W/(m K) at 300 K for the conductivity that its lattice would have as a glass, which is roughly the least that it could have.", "In SCAN it is a metal, whose electrons carry and scatter heat, so Slack's estimate is left out."]}, "run_times": {"this_calculation": ["The learned potential PET-OMat, finite-difference Hessian to precondition DFT's relaxation, 5 runs (9 atoms): 10 to 11 s each on 4 vCPUs (AMD EPYC), summing to 53 s.", "VASP, SCAN relaxation in a fixed cell for the elastic constants, 3 runs (9 atoms, 1,521 k-points, spin-polarised, 2 steps): 10 to 14 min each on 16 vCPUs, summing to 35 min.", "VASP, SCAN relaxation in a fixed cell for the elastic constants, 2 runs (9 atoms, 1,521 k-points, spin-polarised, 3 steps): 32 to 36 min each on 32 vCPUs.", "Together these used 46 vCPU-hours."]}}